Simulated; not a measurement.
{"formula": "BaPdSn2", "space_group": "Cmcm", "property": "orbital make-up of the electronic states", "method": {"name": "r²SCAN, with Löwdin's projections of the states", "program": "our DFT code", "known_error": "In our tests on 61 crystals, our DFT code and VASP agreed within 0.05 eV on a centre and 1 point on a share nine times in ten, but another choice of orbitals often changes a share by 10 to 60% of itself, and typically moves a centre by 0.1 eV, or by 0.3 for an early metal's d and 0.7 for a metal's p."}, "notes": ["Our DFT code projects the states on free atoms' orbitals, made orthogonal by Löwdin's method, and our own script averages over energy, so counts and shares are approximate.", "A shell's centre is the mean energy of the middle 80% of its filled states, over all its element's atoms, and its marks are the means around their 10% and 90% points. Its count includes its share of the bonds, so a formally empty shell has one too.", "Energies are from the Fermi level, and states are counted down to −12 eV, or −17 for Ba 5p, Sn 5s and Sn 5p. A shell may have gaps between its marks, so its centre is a mean and needn't be a level. Weight in a distant band can pull a mark far out, and the centre too.", "Densities of states are of both spins, and are converged to about 5%, except beside narrow peaks and in dips. Those at the Fermi level are averaged over about 0.1 eV, so beside a steep edge they take in its tail.", "The rest of the states lies in shells that aren't named, such as most elements' outer s, or in no orbital, as between the atoms. Most metals' empty p shells aren't projected on, so their neighbours' counts and shares take in part of that weight.", "The empty d shell of Ba is projected on for the shares, and not for the counts.", "The d shell of Ba is wide enough to take in part of the neighbours' states, so its weight at the Fermi level can be too high.", "These states are calculated without spin–orbit coupling, which would split Ba 5p and Sn 5p."], "values": {"filled_shells": {"Ba 5p": {"electrons_per_atom": 6.0, "centre_eV": -13.53, "lower_mark_eV": -13.7, "upper_mark_eV": -13.0}, "Pd 4d": {"electrons_per_atom": 9.4, "centre_eV": -3.13, "lower_mark_eV": -4.2, "upper_mark_eV": -1.9}, "Sn 5s": {"electrons_per_atom": 1.5, "centre_eV": -7.21, "lower_mark_eV": -8.9, "upper_mark_eV": -2.7}, "Sn 5p": {"electrons_per_atom": 3.0, "centre_eV": -2.28, "lower_mark_eV": -6.1, "upper_mark_eV": -0.4}}, "states_at_the_fermi_level_per_eV_per_atom": 0.51, "mean_states_per_eV_per_atom_in_ranges_from_the_fermi_level": {"−1.5 to 0 eV": 0.59, "−0.3 to 0 eV": 0.58, "0 to 0.3 eV": 0.45, "0 to 1.5 eV": 0.36}, "shares_at_the_fermi_level_percent": {"Sn 5p": 51, "Ba 5d": 24, "Pd 4d": 14, "Sn 5s": 6, "the rest": 5}, "states_at_the_fermi_level_per_eV_per_atom_of_its_element": {"Ba 5d": 0.48, "Pd 4d": 0.29, "Sn 5s": 0.061, "Sn 5p": 0.52}}, "structure": {"cell": {"a": 4.857, "b": 19.615, "c": 4.716}, "sites": [["Ba", "4c", 0, 0.1092, 0.25], ["Pd", "4c", 0, 0.3193, 0.25], ["Sn", "4c", 0, 0.457, 0.25], ["Sn", "4c", 0, 0.7496, 0.25]], "relaxed_in": "r²SCAN", "starting_structure": "a calculated one from the Open Quantum Materials Database"}, "ground_state": {"method": "r²SCAN", "program": "our DFT code", "energy_above_hull_meV_per_atom": 0, "magnetic_order": "none"}, "notes_on_the_results": {"notes": ["Within 1.5 eV of the Fermi level the density of states, per eV and atom and averaged over about 0.1 eV, is highest (0.65) at −0.70 eV. Within 1.5 eV of the Fermi level it is lowest (0.24) at +1.35 eV."]}, "run_times": {"this_property": ["Our DFT code, r²SCAN single point with density of states, 2 runs (8 atoms, 8×8×8 k-mesh, 14×14×14 k-mesh for the density of states): 44 to 50 s each on 16 vCPUs (AMD EPYC).", "Of these, the runs added for the analysis of the shells (methods run: r²SCAN) used 13 vCPU-minutes.", "Of these, the runs added for the analysis of the Fermi level (methods run: r²SCAN) used 12 vCPU-minutes.", "A calculation may also rest on runs that weren't added for it."]}}